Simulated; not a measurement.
{"fragment": "cyclo[CCH(O)CH2CH2CCHCH2CH]", "formula": "C8H9O", "face": "Rh(211)", "about": "Part of a network of reactions for the thermal atomic layer deposition of Rh on itself. The slab was cut from the crystal at rev-vdW-DF2's lattice (a = 3.811 Å), and is 8.4 Å thick, with its lowest 50% of atoms held. It has (111) terraces three atoms wide, between (100) steps. In rev-vdW-DF2's tests of this slab with Cl, CO and an adatom, a finer k-mesh than the energies' moved an energy of adsorption by up to 0.02 eV (1.3%), a wider cell (where the site was the same) by 0.006 eV (0.4%), and more held layers by 0.03 eV (1.7%), where the percentages are of those energies' mean size. The clean slab has no moment in rev-vdW-DF2, but r²SCAN+rVV10 has a magnetic state that is 2 meV an atom lower, which isn't used.", "method": "Plane-wave PAW DFT. rev-vdW-DF2 made the structures and vibrations, from starts that learned potentials proposed, and r²SCAN+rVV10, optB88-vdW and RPBE are single points on those structures. optB88-vdW is close kin to rev-vdW-DF2, so their agreement shows little, and RPBE has no dispersion, so it binds large fragments too weakly. A star marks what is adsorbed. Each fragment is alone in its cell on a clean face, where a film that grows is crowded and rough. Energies are electronic, with no zero-point energy unless they say so. The slab is Rh72, with its lowest 36 atoms held, in a cell of 1.07 nm² by 25 Å, with a dipole correction. Its k-mesh is 2×2 shifted for structures and 3×3 for energies, which are extrapolated from a Gaussian smearing of 0.2 eV. Each energy had a search for lower electronic states. rev-vdW-DF2's also tested for a magnet, and the other methods have spin only where it found one. Free molecules and solids were relaxed in rev-vdW-DF2 too, in cells and meshes of their own, and each method has one cutoff for them and the slab. Atoms count as bonded within 1.22 times the sum of their covalent radii plus 0.1 Å, and hollows of different stacking aren't told apart. Wavenumbers are with the slab held still, so by the reduced mass the stretch of a bond to one of its atoms is too low, by up to about half where that atom is much the lighter.", "search": "The learned potential PET-MAD relaxed 112 starts, which were made by docking it at random sites. It then tried 96 changes to the lowest. Another learned potential relaxed 144 more starts. DFT relaxed 5 of the proposed structures.", "known_errors": ["Against 9 binding energies of H, O and small molecules on Ru, Rh and Ir, derived from measurements, the mean absolute error was 0.33 eV (29% of the mean size) in rev-vdW-DF2, 0.49 (43%) in r²SCAN+rVV10, 0.33 (29%) in optB88-vdW and 0.29 (25%) in RPBE. In rev-vdW-DF2, all of them were too strong. RPBE's error is mostly that of NH₃ and two alkanes, which it binds too weakly or not at all. In rev-vdW-DF2, 7 differences between them of over 0.2 eV (0.61 on average) were 25% off, and 100% had the right sign. So rev-vdW-DF2 missed our pass mark (0.2 eV and 25%, with differences under 50% off and 85% right in sign). Trends between faces are barely tested. No measured case had a halogen, a precursor or a large ligand, or was on Mo or a compound.", "A random 75 early fragments were searched again, about three times as hard and from another seed. In rev-vdW-DF2 that found a state over 0.1 eV lower (3% of a mean formation energy) in 6 of them, by at most 0.8 eV. The larger ones among them had had about 50 to 65 starts on PET-MAD, where later ones have 112."], "first_starts_that_became_something_else_on_PET-MAD": {"[O][CH]1[CH2][CH2][C]2[CH][CH2][CH][C]21*": 16, "cyclo[C(O)CCHCH2CHCCH2CH2]* + H*": 13, "cyclo[CCCH2CH2CH(O)CCHCH2]* + H*": 6, "[C]1[CH][CH2][CH][C]2[O][CH]2[CH2][CH2]1*": 4, "others": 13}, "formation_energy_eV": {"reaction": "H2O(g) + 8 CH4(g) → cyclo[CCH(O)CH2CH2CCHCH2CH]* + 12.5 H2(g)", "rev-vdW-DF2": 6.88, "r²SCAN+rVV10": 7.59, "optB88-vdW": 6.96, "RPBE": 10.57, "range": "3.69 eV, 46% of their mean size (0.71 eV without RPBE)", "signs": "agree"}, "in_rev-vdW-DF2": {"bonded": "O to 2 Rh; C to 2 Rh (×2); C to 1 Rh (×2)", "bonds_to_the_slab_Å": {"O1–Rh(s)": [2.06, 2.08], "C4–Rh(s)": [2.06, 2.08], "C5–Rh(s)": [2.09], "C10–Rh(s)": [2.07], "C12–Rh(s)": [2.07, 2.07]}, "own_bonds_Å": {"O1–C2": 1.44, "C2–C4": 1.54, "C4–C5": 1.48, "C5–C7": 1.53, "C7–C10": 1.53, "C10–C12": 1.48, "C12–C13": 1.53, "C2–C16": 1.53, "C13–C16": 1.54}, "bader_charge_e": -0.84, "bader_charges_e": {"O1": -0.93, "C2": 0.47, "C4": -0.2, "C5": -0.09, "C7": 0.04, "C10": -0.1, "C12": -0.2, "C13": 0.04, "C16": 0.03}, "work_function_eV": {"clean": 5.15, "with_it": 4.44}, "d_band_centre_of_the_bonded_atoms_when_clean_eV": -1.71, "largest_move_of_a_slab_atom_Å": 0.21, "wavenumbers_cm-1": "137 170 183 217 231 282 304 353 363 382 409 473 505 522 541 575 601 633 785 813 830 848 873 899 920 936 953 985 1013 1050 1071 1086 1113 1153 1162 1174 1234 1261 1275 1281 1289 1301 1393 1399 1414 2794 2841 2861 2882 2896 2905 2941 2948 2957", "poses_and_their_eV_above_it_on_the_structures_mesh": [["O to 2 Rh; C to 2 Rh (×2); C to 1 Rh (×2)", 0.0], ["O to 2 Rh; C to 2 Rh (×2); C to 1 Rh (×2)", 0.27], ["O to 2 Rh; C to 2 Rh (×2); C to 1 Rh (×2)", 0.34], ["O to 2 Rh; C to 2 Rh (×2); C to 1 Rh (×2)", 0.37], ["O to 1 Rh; C to 2 Rh (×3); C to 1 Rh; H to 1 Rh", 0.53]], "structure_Å": "O1 0.00 0.00 1.39; C2 0.99 0.99 1.72; H3 1.47 0.60 2.65; C4 2.11 1.10 0.66; C5 3.49 0.88 1.18; H6 3.66 -0.17 1.49; C7 3.97 1.87 2.23; H8 3.40 1.70 3.18; H9 5.02 1.68 2.48; C10 3.78 3.32 1.79; H11 4.24 4.05 2.49; C12 2.42 3.68 1.35; C13 1.27 3.49 2.34; H14 0.66 4.41 2.38; H15 1.71 3.35 3.35; C16 0.31 2.32 2.03; H17 -0.30 2.59 1.14; H18 -0.38 2.18 2.88; Rh(s) -1.53 0.28 0.04; Rh(s) 0.57 -1.50 0.07; Rh(s) 1.98 0.28 -1.22; Rh(s) 2.27 2.80 -0.52; Rh(s) 4.46 1.11 -0.66; Rh(s) 4.81 3.68 0.02; Rh(s) 2.59 5.31 0.09"}, "run_times": ["a search for a fragment's poses with the learned potential PET-MAD (90 atoms): 1,181 s on 16 vCPUs (Intel Xeon).", "relaxations with a learned potential, and not DFT (90 atoms): 31 s on one shared H100.", "rev-vdW-DF2 relaxation of a slab, 6 runs (72 to 90 atoms): 34 to 289 s each on 16 vCPUs (AMD EPYC, Intel Xeon).", "rev-vdW-DF2 single point on a slab, with a search for lower electronic states, 3 runs (72 to 90 atoms): 25 to 363 s each on 16 vCPUs (AMD EPYC).", "r²SCAN+rVV10 single point on a slab, with a search for lower electronic states, 2 runs (72 to 90 atoms): 122 to 290 s each on 16 vCPUs (AMD EPYC, Intel Xeon).", "optB88-vdW single point on a slab, with a search for lower electronic states, 2 runs (72 to 90 atoms): 38 to 138 s each on 16 vCPUs (AMD EPYC, Intel Xeon).", "RPBE single point on a slab, with a search for lower electronic states, 2 runs (72 to 90 atoms): 29 to 43 s each on 16 vCPUs (AMD EPYC).", "rev-vdW-DF2 force constants of an adsorbate by finite differences in the DFT code, 3 runs (90 atoms): 568 to 1,496 s each on 16 vCPUs (AMD EPYC, Intel Xeon)."]}